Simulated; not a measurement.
{"formula": "SrSF", "space_group": "Cmce", "property": "point defect", "of": {"defect": "S vacancy"}, "method": {"name": "DD-RSH-CAM supercell at one k-point, with the atoms held where r²SCAN left them after a search in PBEsol, and corrected for its size", "program": "VASP 6.6.1, with our DFT code for the band gap and the permittivities, and pydefect 0.10.1 for the correction", "known_error": "Seven anion vacancies' levels were 0.2 eV from measured ones on average."}, "notes": ["Charges from +2 to −2 were calculated, in a supercell of 72 atoms whose images lie 12.1 Å apart. There, at one mean-value k-point, away from Γ, VASP relaxed nine defect structures with PBEsol, and then, with r²SCAN, the best at each charge that the defect held. A relaxation stops, often at its first step in the second functional, once it is predicted to gain under 4 meV more in the first or 8 meV in the second, and that gain is counted. One that runs out of steps may have up to 50 meV left. The size correction (after Kumagai and Oba) uses a static permittivity of 8.3 to 8.6 by axis.", "Only the nearest neighbours are listed, so longer bonds may be left out.", "In our tests on seven alkali halides, DD-RSH-CAM's gap was within 0.45 eV of the measured one in five, and 0.8 and 1.3 eV too wide in the two fluorides. So this gap may be too wide, and levels may lie nearer one edge or both than is given.", "The remaining notes are on the crystal's structure and ground state.", "The gap in r²SCAN is typically 20 to 30% too narrow, by our tests."], "caution": "Some of these results are doubtful; see the notes after them.", "values": {"host_band_gap_eV": 3.91, "stable_charges": null, "transition_levels": [{"charges": "0/-2", "above_valence_band_eV": null, "below_conduction_band_eV": null}]}, "structure": {"cell": {"a": 13.201, "b": 6.047, "c": 6.042}, "sites": [["Sr", "8d", 0.1489, 0, 0], ["S", "8f", 0, 0.1234, 0.3766], ["F", "8e", 0.25, 0.2573, 0.25]], "relaxed_in": "r²SCAN", "starting_structure": "a calculated one from the Alexandria database"}, "ground_state": {"method": "r²SCAN", "program": "our DFT code", "energy_above_hull_meV_per_atom": 13, "magnetic_order": "none"}, "notes_on_the_results": {"notes": ["VASP then ran DD-RSH-CAM on three of the defect's structures and on the perfect cell, with the atoms held. Those are the states that were stable in r²SCAN or might become so, and the hybrid hasn't tested any other charge. The valence-band top is the perfect cell's highest level, moved by r²SCAN's step from its k-point to the true top, and the gap of 3.9 eV is DD-RSH-CAM's by our DFT code. DD-RSH-CAM's share of exact exchange falls from 100% at short range to 28% at long range, which is the inverse of the crystal's electronic permittivity, and is half way between at 0.4 Å.", "The study in r²SCAN has these doubts. At a charge of −2, but for the move of the conduction-band bottom to HSE06's, electrons are bound hardly more deeply than in the perfect crystal, if at all, and may lie on the host. So that charge isn't counted. A separate search, for the crystal's doping limits, found this defect lower, with a formation energy at the valence-band top of 6.68 eV at a charge of −3 and 9.15 eV at −4. So which charges are stable isn't settled, nor is any level or energy that this undercuts. Whether a charge more negative than 0 is stable isn't known, since that turns on an energy that this method can't give. The hybrid ran only on its structures, so a level beside a charge of −2, −3 and −4 isn't settled here either.", "As the Fermi level rises through the gap, the defect's charge seems to go from 0 to −2. (0/−2) isn't settled, and came out 2.50 eV above the valence-band top and 1.40 eV below the conduction-band bottom. It takes more than one electron at once (negative U), and there the charge −1 lies 0.32 eV higher. No positive state was found to be stable in the gap.", "Counting from the valence-band top, the study from r²SCAN's energies, in HSE06's gap of 2.7 eV, has (0/−2) at 1.75 eV. That puts (0/−2) 0.98 eV below HSE06's conduction-band bottom. Not all of that study's levels are settled.", "At a charge of 0, its nearest S (at first 2.11 Å away) moves about 0.8 Å inwards. At a charge of −2, one S atom nearby moves 1.3 Å, to lie between two empty sites, and then has 1 S at 2.26 Å, while one other S atom moves 1.1 Å towards the site.", "At a charge of −2, DD-RSH-CAM leaves a force of 1.1 eV/Å, net of any in the perfect cell, on an atom, so that state might gain up to some tenths of an eV by relaxing."]}, "run_times": {"this_property": ["Our DFT code, r²SCAN DFPT permittivity and Born charges with their ground state (12 atoms, 64 k-points, further k-points of its own for the field's response): 26 s on 16 vCPUs (AMD EPYC).", "Our DFT code, RPA@r²SCAN dielectric matrix at one q-point with its ground state (12 atoms, 4 k-points, 1,006 empty bands, 150 eV screening cutoff): 24 s on 16 vCPUs (AMD EPYC).", "Our DFT code, DD-RSH-CAM single point (12 atoms, 36 k-points): 29 s on 16 vCPUs (AMD EPYC).", "Our DFT code, DD-RSH-CAM's screened stand-in single point with band energies (12 atoms, 36 k-points, bands at 3 k-points): 57 s on 16 vCPUs (AMD EPYC).", "Our DFT code, r²SCAN single point (12 atoms, 36 k-points): 10 s on 4 vCPUs (Intel Xeon Platinum 8259CL).", "Our DFT code, HSE06 single point with band energies (12 atoms, 36 k-points, bands at 3 k-points): 50 s on 16 vCPUs (AMD EPYC).", "Our DFT code, r²SCAN single point with band energies (12 atoms, 90 k-points, bands at 4 k-points): 10 s on 4 vCPUs (AMD EPYC).", "Our DFT code, r²SCAN DFPT Γ-point phonons, permittivity and Born charges with their ground state (12 atoms, 64 k-points, further k-points of its own for the field's response): 41 s on 16 vCPUs (AMD EPYC).", "pydefect, finite-size charge corrections, 11 runs: 2 to 3 s each on 4 vCPUs (AMD EPYC), summing to 26 s.", "Its runs, timed or not, include those on the perfect crystal, and the semilocal search for the defect's structures."]}}